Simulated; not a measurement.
{"material": "amorphous Si₃₈Al₃₇Ca₂₅ oxide", "nominal_atomic_percent": {"Al": 14.42, "Ca": 9.75, "O": 61.01, "Si": 14.81}, "how_its_cells_were_made": "The learned potential PET-MAD-S 1.6 cooled 6 melts of about 100 atoms (starting temperature 4100 to 4300 K) at 90 to 94 K/ps, with its pressure corrected to DFT's, to 45% of their starting temperature, and then to 300 K in a few ps. VASP, in r²SCAN+rVV10 without spin, then relaxed each glass's atoms and volume at 0 K. Springs kept the hot anions from pairing. So fast a quench leaves more disorder than a real glass has, and the composition may really crystallise or unmix.", "cell": "Number 6 of 6. One cell's values scatter about the glass's.", "atoms_in_the_cell": {"Al": 14, "Ca": 10, "O": 59, "Si": 14}, "structure": {"method": "A learned potential's quench, last relaxed in r²SCAN+rVV10 by our DFT code.", "cubic_cell_side_angstrom": 10.764, "positions_angstrom": {"Al": [[2.81, 8.89, 4.14], [10.16, 7.99, 4.1], [7.5, 2.11, 9.92], [0.26, 0.5, 6.46], [4.63, 2.21, 8.97], [7.65, 9.82, 3.39], [6.63, 5.32, 6.66], [8.78, 6.19, 2.23], [7.7, 0.4, 1.34], [5.45, 4.75, 9.51], [2.36, 3.83, 10.3], [6.4, 5.05, 3.53], [2.43, 3.51, 2.68], [4.24, 0.88, 3.43]], "Ca": [[3.99, 3.34, 5.53], [5.92, 7.59, 1.32], [3.04, 10.05, 8.27], [5.74, 8.09, 8.46], [9.86, 7.53, 8.16], [7.52, 2.3, 4.71], [10.33, 1.08, 9.66], [0.64, 6.08, 1.05], [3.09, 6.12, 6.94], [2.3, 0.73, 1.16]], "O": [[5.07, 9.99, 7.19], [7.7, 7.23, 9.01], [4.43, 0.26, 1.73], [9.46, 5.41, 9.35], [8.38, 6.92, 0.71], [1.0, 9.73, 6.92], [6.23, 4.37, 5.18], [3.79, 2.57, 3.29], [1.37, 1.6, 7.16], [6.97, 5.01, 10.38], [3.98, 3.67, 9.72], [3.03, 8.42, 5.88], [10.6, 3.88, 7.38], [7.47, 6.39, 3.3], [8.4, 2.22, 0.82], [9.36, 10.59, 0.81], [7.69, 0.77, 3.1], [9.22, 7.88, 5.57], [5.2, 9.29, 10.47], [10.26, 6.82, 2.88], [4.55, 1.76, 7.26], [2.51, 7.92, 0.36], [9.48, 9.45, 3.26], [3.48, 7.66, 3.14], [9.42, 2.74, 3.29], [2.05, 3.01, 1.05], [4.06, 0.83, 9.93], [3.51, 5.48, 4.84], [2.94, 10.55, 3.78], [7.09, 0.93, 6.67], [0.93, 7.06, 6.89], [7.88, 9.24, 7.32], [1.46, 10.29, 10.08], [2.51, 3.97, 7.15], [5.01, 5.64, 2.66], [3.29, 7.7, 8.65], [0.1, 7.89, 10.14], [7.01, 9.22, 4.83], [5.32, 5.34, 7.82], [0.3, 0.83, 2.48], [2.14, 5.58, 10.11], [9.38, 4.64, 1.56], [0.8, 9.28, 1.59], [4.69, 6.32, 10.36], [2.4, 5.27, 2.48], [7.86, 0.46, 9.2], [7.16, 3.66, 2.73], [8.94, 2.83, 9.1], [1.25, 2.9, 9.32], [6.2, 2.93, 9.14], [10.38, 1.06, 4.97], [8.11, 4.59, 7.2], [5.27, 1.01, 4.91], [1.0, 8.53, 4.55], [6.4, 0.99, 0.3], [6.75, 7.07, 6.35], [9.64, 0.43, 7.49], [1.22, 2.94, 3.81], [7.04, 9.49, 1.81]], "Si": [[8.57, 3.33, 2.0], [3.19, 6.87, 10.04], [9.24, 4.15, 8.25], [8.09, 0.07, 7.68], [8.1, 6.12, 10.08], [10.3, 10.2, 2.04], [1.17, 8.85, 0.02], [5.08, 0.02, 0.24], [5.44, 0.6, 6.49], [7.68, 8.3, 5.94], [3.58, 6.05, 3.34], [1.27, 3.14, 7.69], [1.43, 8.37, 6.17], [0.01, 1.93, 3.69]]}}, "density": {"method": "The volume that VASP's r²SCAN+rVV10 gave after the learned potential's quench.", "known_error": "It was 4% from the measured density (root mean square) in 45 oxide glasses and dense films.", "g_per_cm3": 2.82}, "thermal_conductivity": {"method": "Calculated by the harmonic theory of Allen and Feldman, in r²SCAN+rVV10 without spin, by our plane-wave PAW DFT code. That relaxed the cell's atoms again at its volume, to 0.003 eV/Å, and found its force constants by perturbation theory, at 500 eV and Γ. They were interpolated to 4×4×4 wavevectors, with the long-ranged forces of the Born charges. A mode's diffusivity sums its couplings to the others by the heat flux, and we gave that sum's delta function a Gaussian's standard deviation of 1.4 meV, which is four spacings of the lower half of the modes. The modes have Bose–Einstein statistics, and the structure is frozen at every temperature. Anharmonicity, the long free paths of sound waves, any electrons' heat and a film's interfaces are left out.", "known_error": "It usually reads low, and it failed its check on films. For about 55 bulk oxide glasses at room temperature, it gave a median 0.8 of the measured value, and 0.65 to 1.1 for eight in ten. About a quarter of those were measured as diffusivities, which we multiplied by our own heat capacities. For 19 oxide and nitride films the median was 0.8 too, but that range was 0.5 to 1.6, and it predicted the changes between one laboratory's films no better than assuming none. In–Zn and In–Ga–Zn oxides read 0.45 to 0.75, and no oxide of Hf or Zr could be checked. Other temperatures are nearly unchecked, and the cold values can be much lower still, as Si₃N₄'s was at 100 K.", "at_300_k_w_per_m_k": 1.02, "along_x_y_and_z_at_300_k_w_per_m_k": [0.939, 1.06, 1.05], "by_temperature_w_per_m_k": {"100 K": 0.511, "150 K": 0.715, "200 K": 0.852, "250 K": 0.947, "300 K": 1.02, "400 K": 1.11, "500 K": 1.16, "600 K": 1.2}}, "dielectric_response": {"method": "Perturbation theory in r²SCAN+rVV10 by our DFT code, on a shifted 2×2×2 mesh, with the ions' part from the harmonic modes at Γ. One soft mode can dominate that part in a cell.", "known_error": "These weren't themselves checked against measurements. In 356 oxide cells both constants were a median 2% above those of a method in VASP, whose static constant erred by about 25% against measured oxides. That one was 1.6 to 1.8 times too high for five of nine films with much La or Zr, and only 0.4 to 0.6 of the four highest measured constants, those of Nb₂O₅, SrTa₂O₆, LaLuO₃ and a bismuth borate.", "electronic_dielectric_constant": 2.63, "static_dielectric_constant": 8.6, "mean_born_charges_e": {"Al": 2.65, "Ca": 2.4, "O": -1.76, "Si": 3.06}}, "run_times": ["r²SCAN+rVV10 relaxation, perturbation theory with a field and Allen–Feldman sums in our DFT code (97 atoms): 345 s on 16 vCPUs (AMD EPYC)."]}